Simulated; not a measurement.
{"formula": "Rb4PaNp3S8", "space_group": "R-3m", "property": "plasma frequency and Fermi velocity", "method": {"name": "r²SCAN+rVV10", "program": "The DFT code and BoltzTraP2 26.3.1", "known_error": "In our tests on 28 metals, its plasma frequencies missed the measured ones by 13% in the median and were mostly too high, most of all in the magnets Fe and FeSn, at 1.7 and 2.6 times the measured."}, "notes": ["BoltzTraP2 interpolated the bands from 146 irreducible k-points. The sums over the Fermi surface are at 300 K, without spin–orbit coupling. The plasma frequency is Drude's, unscreened. All electrons are taken to have one mean free path λ, which isn't calculated. Correlations that make electrons heavier are left out.", "In reality an actinide's 5f bands are much changed by spin–orbit coupling and by correlation, which are left out, so these figures are only a rough guide wherever those bands reach the Fermi level.", "These are the figures of the magnetic order that is given, and can change much with that order.", "The remaining notes are on the crystal's structure and ground state.", "Few compounds of Pa have been made, so a missing competing phase is likelier than usual.", "A partly filled 5f shell has several states in r²SCAN, and a calculation can end in one that is up to 0.1 eV per atom above the lowest, with another gap and another ranking of the magnetic orders.", "The ground state's moments on protactinium and neptunium are the spins alone, without the orbital moments that spin–orbit coupling brings. The real moments on protactinium and neptunium, and their order, may be quite different, or they may vanish.", "r²SCAN+rVV10 can give a metal moments that are too large, or that the real one lacks, and can choose the wrong order."], "caution": "The crystal's structure or ground state is in some doubt; see the notes after the results.", "structure": {"cell": {"a": 8.234, "c": 22.964}, "sites": [["Rb", "3a", 0, 0, 0], ["Rb", "9e", 0.5, 0, 0], ["Pa", "3b", 0, 0, 0.5], ["Np", "9d", 0.5, 0, 0.5], ["S", "6c", 0, 0, 0.2331], ["S", "18h", 0.1634, 0.8366, 0.5661]], "relaxed_in": "r²SCAN+rVV10", "starting_structure": "a calculated one from the Alexandria database"}, "values": {"plasma_frequency_eV": 0.83, "rms_fermi_velocity_1e5_m_per_s": 1.68, "resistivity_times_mean_free_path_1e-16_ohm_m2": 128, "lowest_plasma_frequency_eV": 0.81, "highest_plasma_frequency_eV": 0.88, "resistivity_times_mean_free_path_along_best_axis_1e-16_ohm_m2": 124, "resistivity_times_mean_free_path_along_worst_axis_1e-16_ohm_m2": 130, "spin_polarisation_of_current_percent": 100}, "ground_state": {"method": "r²SCAN+rVV10", "program": "dft", "energy_above_hull_meV_per_atom": 13, "magnetic_order": "ferromagnetic", "kind_of_order_is_decided_in_this_method": false}, "notes_on_the_results": {"notes": ["The plasma frequency is 0.81 eV in the ab plane and 0.88 along c, with a root mean square of 0.83.", "The resistivity times λ is 130 × 10⁻¹⁶ Ω m² in the ab plane and 124 along c, with a harmonic mean of 128.", "The mean plasma frequency is 0.83 eV for the majority spin and 0.00 eV for the minority spin, which add in squares. In these sums the two spins have 0.26 and 0.00 states per eV and atom. With one relaxation time, the current's spin polarisation is 100%, in favour of the majority spin.", "The remaining notes are on the crystal's structure and ground state.", "The magnetic order is undecided, since the lowest states are too close to rank with confidence.", "The ground state's Fermi level lies about 0.3 eV above a gap of about 0.5 eV, with 2 electrons between them for every 16 atoms. r²SCAN puts the filled 5f levels of protactinium and neptunium too high and the empty ones too low, which can close a gap, and then makes its magnetic order unreliable.", "Spin–orbit coupling takes the ground state's density of states at the Fermi level from 0.29 to 0.46 per eV per atom."]}, "run_times": {"this_property": ["r²SCAN+rVV10 single point with band energies, 5 runs (16 atoms, 8×8×8 k-mesh, spin-polarised): from 2.2 min (bands at 55 k-points) to 6.6 min (bands at 320 k-points) on 16 vCPUs, summing to 18 min.", "BoltzTraP2, band interpolation and Boltzmann transport, 3 runs (16 atoms, 9 bands): from 2 s (28 irreducible k-points) to 3 s (146 irreducible k-points) on 4 vCPUs (Intel Xeon), summing to 7 s.", "Together these used 4.7 vCPU-hours."]}}